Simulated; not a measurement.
{"formula": "LaSF", "space_group": "P-6m2", "property": "electric field gradients and quadrupole couplings", "method": {"name": "r²SCAN", "program": "dft", "known_error": "In our tests on 74 crystals, 83 quadrupole couplings of various elements lay typically 10% from the measured ones, and within 25% four times in five, though small ones can be far off."}, "notes": ["The gradients are for atoms at rest. Vzz is the tensor's principal value of largest size. A coupling is the size of eQVzz/h, for the isotope's tabulated quadrupole moment Q (Stone, IAEA, INDC(NDS)-0833, 2021).", "The remaining notes are on the crystal's structure and ground state.", "The gap in r²SCAN is typically 20 to 30% too narrow, by our tests."], "caution": "The crystal's structure or ground state is in some doubt; see the notes after the results.", "values": {"sites": {"La": {"Vzz_1e21_V_per_m2": 14.7, "asymmetry": 0.0, "Vzz_axis": "along c", "isotope": "139La", "quadrupole_coupling_size_MHz": 73.0, "highest_NQR_line_MHz": 15.6}, "S": {"Vzz_1e21_V_per_m2": 1.0, "asymmetry": 0.0, "isotope": "33S", "quadrupole_coupling_size_MHz": 1.68, "highest_NQR_line_MHz": 0.842}, "F": {"Vzz_1e21_V_per_m2": -4.71, "asymmetry": 0.0}}}, "structure": {"cell": {"a": 4.138, "c": 4.03}, "sites": [["La", "1a", 0, 0, 0], ["S", "1d", "1/3", "2/3", 0.5], ["F", "1e", "2/3", "1/3", 0]], "relaxed_in": "r²SCAN", "starting_structure": "a calculated one from the Alexandria database"}, "ground_state": {"method": "r²SCAN", "program": "dft", "energy_above_hull_meV_per_atom": 70, "magnetic_order": "none"}, "notes_on_the_results": {"notes": ["The remaining notes are on the crystal's structure and ground state.", "The crystal lies 70 meV per atom above another structure of this formula, a measured one (COD 1521890) in space group P4/nmm."]}, "run_times": {"this_property": ["r²SCAN single point with electric field gradients (3 atoms, 9×9×9 k-mesh): 6 s on 4 vCPUs (Intel Xeon)."]}}